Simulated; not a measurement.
{"formula": "MgPd6Ag2", "space_group": "P4_2/mnm", "property": "plasma frequency and Fermi velocity", "method": {"name": "r²SCAN", "program": "The DFT code and BoltzTraP2 26.3.1", "known_error": "In our tests on 28 metals, its plasma frequencies missed the measured ones by 13% in the median and were mostly too high, most of all in the magnets Fe and FeSn, at 1.7 and 2.6 times the measured."}, "notes": ["BoltzTraP2 interpolated the bands from 3390 irreducible k-points. The sums over the Fermi surface are at 300 K, without spin–orbit coupling. The plasma frequency is Drude's, unscreened. All electrons are taken to have one mean free path λ, which isn't calculated. Correlations that make electrons heavier are left out."], "values": {"plasma_frequency_eV": 4.64, "rms_fermi_velocity_1e5_m_per_s": 4.27, "resistivity_times_mean_free_path_1e-16_ohm_m2": 11.9, "lowest_plasma_frequency_eV": 4.54, "highest_plasma_frequency_eV": 4.83, "resistivity_times_mean_free_path_along_best_axis_1e-16_ohm_m2": 10.3, "resistivity_times_mean_free_path_along_worst_axis_1e-16_ohm_m2": 13.0}, "structure": {"cell": {"a": 8.378, "c": 3.975}, "sites": [["Mg", "2a", 0, 0, 0], ["Pd", "4f", 0.3375, 0.3375, 0], ["Pd", "8i", 0.0029, 0.3334, 0], ["Ag", "4g", 0.3288, 0.6712, 0]], "relaxed_in": "r²SCAN", "starting_structure": "a calculated one from the Alexandria database"}, "ground_state": {"method": "r²SCAN", "program": "dft", "energy_above_hull_meV_per_atom": 26, "magnetic_order": "none"}, "notes_on_the_results": {"notes": ["The plasma frequency is 4.54 eV in the ab plane and 4.83 along c, with a root mean square of 4.64. On their own k-mesh, these sums have 0.70 states per eV and atom at the Fermi level.", "The resistivity times λ is 13.0 × 10⁻¹⁶ Ω m² in the ab plane and 10.3 along c, with a harmonic mean of 11.9."]}, "run_times": {"this_property": ["r²SCAN single point with band energies, 19 runs (18 atoms, 160 k-points): from 9 s (bands at 40 k-points) to 1.8 min (bands at 320 k-points) on 16 vCPUs, summing to 18 min.", "BoltzTraP2, band interpolation and Boltzmann transport, 5 runs (18 atoms): from 8 s (12 bands, 210 irreducible k-points) to 18 s (13 bands, 1,290 irreducible k-points) on 4 vCPUs (AMD EPYC), summing to 56 s.", "BoltzTraP2, band interpolation and Boltzmann transport (18 atoms, 13 bands, 3,390 irreducible k-points): 65 s on 32 vCPUs (AMD EPYC).", "Together these used 5.4 vCPU-hours."]}}